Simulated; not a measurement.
{"formula": "K2Ca6Si4O15", "space_group": "P2/c", "property": "Bader charges", "method": {"name": "r²SCAN, with Bader's analysis of the density", "program": "our DFT code", "known_error": "In our tests on over 100 crystals, our DFT code's and VASP's mean charges of an element differed by 0.01 e in the median, and by about 0.3 e at most, in perchlorates, where our DFT code's match a calculation with all the electrons."}, "notes": ["Sites are numbered by element in the order of the structure's list, and are given only where an element's atoms differ by 0.05 e or more.", "A Bader charge is not an oxidation state: in a salt it's usually smaller, and in an alloy it also counts how the atoms share the space.", "Our own script averages the atoms' charges, and gives any maximum of the density on a bond between two like atoms of a non-metal or metalloid to those atoms.", "The remaining notes are on the crystal's structure and ground state.", "The gap in r²SCAN is typically 20 to 30% too narrow, by our tests."], "values": {"mean_charges_e": {"K": 0.83, "Ca": 1.61, "Si": 3.3, "O": -1.63}, "charges_of_unlike_sites_e": {"O1": -1.71, "O2": -1.63, "O3": -1.63, "O4": -1.63, "O5": -1.63, "O6": -1.63, "O7": -1.63, "O8": -1.63}, "mean_basin_volumes_Å3": {"K": 17.1, "Ca": 11.8, "Si": 2.8, "O": 15.7}}, "structure": {"cell": {"a": 7.381, "b": 5.544, "c": 17.156, "beta": 90.33}, "sites": [["K", "4g", 0.0265, 0.2474, 0.417], ["Ca", "2e", 0, 0.7034, 0.25], ["Ca", "2f", 0.5, 0.6505, 0.25], ["Ca", "4g", 0.2455, 0.261, 0.5909], ["Ca", "4g", 0.4898, 0.2342, 0.4194], ["Si", "4g", 0.2241, 0.2114, 0.2369], ["Si", "4g", 0.2673, 0.2492, 0.9341], ["O", "2e", 0, 0.2574, 0.25], ["O", "4g", 0.0726, 0.252, 0.8876], ["O", "4g", 0.2464, 0.072, 0.7156], ["O", "4g", 0.2751, 0.0256, 0.9979], ["O", "4g", 0.2732, 0.3903, 0.1646], ["O", "4g", 0.2935, 0.4937, 0.9867], ["O", "4g", 0.3224, 0.3141, 0.3129], ["O", "4g", 0.4473, 0.2075, 0.8806]], "relaxed_in": "r²SCAN", "starting_structure": "a calculated one from the Open Quantum Materials Database"}, "ground_state": {"method": "r²SCAN", "program": "our DFT code", "energy_above_hull_meV_per_atom": 0, "magnetic_order": "none"}, "run_times": {"this_property": ["Our DFT code, r²SCAN single point with Bader charges (54 atoms, 60 k-points): 38 s on 16 vCPUs (AMD EPYC)."]}}